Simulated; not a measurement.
{"formula": "Ge", "crystal": "Ge", "space_group": "Fd-3m", "property": "how much a point defect lowers the lattice thermal conductivity", "of": {"defect": "Ta on Ge's site", "site": "8a (0.125, 0.125, 0.125)", "charge": 1, "unpaired_electrons": 0, "guest's_distance_from_that_site_in_r²SCAN_Å": 2.2, "masses_amu": {"Ta": 180.9, "Ge": 72.6}}, "series": ["Defects on Ge's site in Ge, at a charge of +1, as scatterers of heat", "Ta on Ge's site in Ge, at each charge, as a scatterer of heat", "Ta on Ge's site in different crystals, at a charge of +1, as a scatterer of heat"], "method": {"programs": "VASP 6.6.1 for the forces, phono3py 4.13 for three-phonon scattering and the Boltzmann equation, FourPhonon 1.3 for four-phonon scattering, and our own scripts for the sum over the three lowest branches, isotope scattering (by Tamura's formula), relaxations, force constants and T-matrix", "steps": ["The defect's spin and starting structure were taken from a separate search of ours in VASP, among several structures. ", "It was relaxed in r²SCAN in supercells of 64 and 216 sites, and from r²SCAN's structure in HSE06 and in PBEsol in 64, each at that method's own lattice constants, in a uniform background charge. Since one k-point can distort a defect in the small supercell, r²SCAN relaxed it there with 4 symmetric ones, and the force that one alone then leaves was taken out of the other two methods' relaxations. Its distances and stretching constants are given for the large supercell in r²SCAN, and for the small one in the other two.", "In each of those, force constants were calculated for the guest and its first neighbours, and for any far-moved or spin-bearing atoms and their neighbours, by moves of ±0.02 Å, with symmetry used for equivalent atoms. In r²SCAN's small supercell that was done for the nearest 20 atoms, out to about the second neighbours, and every method takes the outer ones' part from there. HSE06 and PBEsol take the change from the small supercell to the large one from r²SCAN. Further out, to about 11 Å, the change in the force constants comes from the defect's strain and the pure crystal's third-order constants.", "Each phonon's rate of scattering is the T-matrix's, which holds to all orders for one defect in an endless crystal (after Mingo and others, 2010). It's averaged over the defect's orientations, multiplied by the concentration, and added to the phonon's other rates. A rate that is given for a frequency is a weighted mean over the phonons within about 12% of it, each scaled to it as the fourth power (or within about 20% and as the square, for the pure crystal's). So near a sharp resonance it can be far from the rate at that very frequency. Mass and bonds interfere, so their separate parts don't add up to the whole. A resonance here is a frequency at which one scattering channel's phase shift rises through an odd multiple of π/2, where that channel scatters as strongly as it can. It may be sharp or very broad, and is counted only if the shift goes on by at least 0.1π before it falls back. The shifts are found with the crystal's spectrum smoothed over about 0.2% of its highest frequency, so a resonance that needs a sharper feature of that spectrum, such as a flat band's edge, isn't counted. In 200 tests on coarser grids of frequencies and wavevectors, 96% gave the same result within 3%. In the others the lowest resonance moved by up to 60%, or was found on only one grid.", "The pure crystal was relaxed in each method, at 0 K and with no thermal expansion. HSE06's was relaxed in r²SCAN with the hybrid's change in the forces and stress added, as found in a supercell of 64 atoms.", "Its harmonic force constants come from moving each atom by ±0.02 Å, in r²SCAN in a supercell of 216 atoms. HSE06's and PBEsol's are those, plus the method's own difference from r²SCAN in 64 atoms. Each supercell has one k-point, away from Γ, and a cutoff of 420 eV. The host's Ge has its d shell in the PAW core.", "Its third- and fourth-order constants were fitted to the forces in small, randomly shaken supercells, in r²SCAN and in PBEsol. HSE06 has no fit of its own. It takes r²SCAN's, with the third order multiplied by 1.01, the ratio of the two methods' cubic forces in one shaken supercell.", "The conductivity is the lattice's alone, with three-phonon, four-phonon and natural isotope scattering, and is a mean over directions unless one is named. Relaxation times were summed over a mesh of 29,791 wavevectors, except in the three lowest branches, which our own script summed over 6,000 distinct ones that crowd towards Γ. There the three- and four-phonon rates are interpolated, with the three-phonon ones near Γ calculated on meshes two and four times as fine. For longer waves than were calculated, both are taken to fall as the square of the frequency. What the full solution of the Boltzmann equation adds to the relaxation times' result was taken from a mesh of 9,261 wavevectors, and the tunnelling between branches was added."], "known_error": "This method missed our pass mark against measurements at 300 K. For 11 impurities that give few free carriers, r²SCAN's added thermal resistivity is typically off by a factor of 1.6, either way, where the mark was 1.5. The worst three are off by 2.5 to 3, and the conductivity itself typically by 22%. Of 21 pairs of their samples that differ clearly, 15 are in the right order. A twelfth impurity gave no result. It's much worse for dopants that give free carriers. For five in Si, 3C-SiC and GaN, the measured added resistivity is typically four times r²SCAN's, and can be far more, probably because the carriers' own scattering is left out. So these values aren't those of a crystal with that many free carriers. The change in the force constants is cut off beyond the nearest atoms, in every method alike. Against r²SCAN's own forces for a frozen sound wave, on ten dopants, that put the bonds' part of the scattering off by about 10% in the middle of the acoustic band, and by a typical factor of 1.5 (2.7 at worst) at the lowest frequencies tested, either way. Against published calculations of 12 defects, r²SCAN's added resistivity is within 40% for nine. For three shallow dopants it's about two to four times smaller than theirs, which we haven't explained."}, "structure": {"host": {"sites_in_r²SCAN": [["Ge", "8a", 0.125, 0.125, 0.125]], "origin_choice": 2, "starting_structure": "a measured one from the Crystallography Open Database"}, "the_guest's_place_in_r²SCAN_as_fractions_of_the_cell": [0.9, 0.899, 0.345], "nearby_atoms_in_r²SCAN_in_Å_from_the_guest_with_x_along_a_and_y_in_the_plane_of_a_and_b": [["Ta", 0.0, 0.0, 0.0], ["Ge", -1.54, -1.54, -1.29], ["Ge", 2.6, -0.02, 0.07], ["Ge", -0.02, 2.6, 0.07], ["Ge", 0.51, 0.51, -2.54], ["Ge", -1.65, 1.28, 1.66], ["Ge", 1.28, -1.65, 1.66], ["Ge", -0.18, -3.05, 0.21], ["Ge", -3.05, -0.18, 0.21], ["Ge", -0.16, -0.16, 3.08]]}, "notes": {"on all the methods": ["These values are for this defect alone, spread at random, with no clusters or precipitates. The higher concentrations may be far more than the crystal can dissolve.", "A charged defect comes with free carriers or with other defects that balance its charge, and their own scattering is left out, as is any heat that carriers conduct. For a shallow dopant, the free carriers can scatter more than the dopant does.", "In r²SCAN the guest has moved 2.2 Å off the site of the Ge that it replaces, so it isn't a plain substitution, and is more like an interstitial beside a vacancy.", "Spin–orbit coupling is left out.", "In r²SCAN, the added resistivity at 1e20 per cm³ changes by 2.4% without the finest mesh of wavevectors, by relaxation times, and by 2.7% if the second neighbours' own force constants come from the strain alone.", "In the small supercell, one k-point leaves a force of up to 0.24 eV/Å in r²SCAN on the structure that was relaxed with several. So the defect feels its periodic images strongly there, and the other methods' differences from r²SCAN are less sure.", "The pure crystal's band gap closes, or nearly so, at Γ in PBEsol. The supercells' k-points avoid Γ, and have a gap.", "The pure crystal's own force constants and scattering rates were calculated once beforehand, in 178 core-hours, which the runs below leave out.", "VASP prints its BRMIX warning once in a charged cell's first, rough run, since that starts from neutral atoms' density. That one is harmless."], "on r²SCAN": ["Left free, it lost some of the symmetry of r²SCAN's structure in the small supercell, but gained only 3 meV by that. The single k-point lacks that symmetry too and is the likely cause, so it was relaxed again with the symmetry held, and that is the structure used."], "on PBEsol": ["Force constants that should be equal differ from their mean by up to 0.37 eV/Å², or 3.4% of a host atom's stiffness, so they are rough.", "Its highest filled level lies only 0.38 eV below the lowest empty one of that spin. The force constants are sensitive to that gap, and phonons may also scatter by exciting the electrons, which is left out.", "Left free, it lost some of the symmetry of r²SCAN's structure in the small supercell, but gained only 1 meV by that. The single k-point lacks that symmetry too and is the likely cause, so it was relaxed again with the symmetry held, and that is the structure used."]}, "run_times": ["r²SCAN relaxation in VASP, 3 runs (64 to 216 atoms): 535 to 1,594 s each on 32 vCPUs (AMD EPYC, Intel Xeon).", "r²SCAN relaxation in VASP (64 atoms): 77 s on 16 vCPUs (AMD EPYC).", "r²SCAN force constants in VASP, 3 runs (64 atoms): 399 to 2,866 s each on 16 vCPUs (AMD EPYC, Intel Xeon).", "the change in the force constants, and the supercell's stability, 7 runs: 1 to 3 s each on 4 vCPUs (AMD EPYC, Intel Xeon).", "r²SCAN force constants in VASP, 9 runs (216 atoms): 1,155 to 1,875 s each on 32 vCPUs (AMD EPYC, Intel Xeon).", "the T-matrix, and the Boltzmann equation in phono3py, 3 runs: 308 to 386 s each on 16 vCPUs (AMD EPYC, Intel Xeon).", "the scattering's phase shifts, for any resonances, 3 runs: 70 to 102 s each on 16 vCPUs (AMD EPYC).", "HSE06 relaxation in VASP (64 atoms): 484 s on 16 vCPUs (Intel Xeon).", "HSE06 force constants in VASP, 4 runs (64 atoms): 887 to 3,694 s each on 16 vCPUs (AMD EPYC, Intel Xeon).", "PBEsol relaxation in VASP, 2 runs (64 atoms): 162 to 165 s each on 16 vCPUs (Intel Xeon).", "PBEsol force constants in VASP, 2 runs (64 atoms): 386 to 941 s each on 16 vCPUs (AMD EPYC, Intel Xeon)."]}